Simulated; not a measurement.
{"formula": "La2CoIn", "space_group": "P4/mmm", "property": "Bader charges", "method": {"name": "r²SCAN, with Bader's analysis of the density", "program": "our DFT code", "known_error": "In our tests on over 100 crystals, our DFT code's and VASP's mean charges of an element differed by 0.01 e in the median, and by about 0.3 e at most, in perchlorates, where our DFT code's match a calculation with all the electrons."}, "notes": ["A Bader charge is not an oxidation state: in a salt it's usually smaller, and in an alloy it also counts how the atoms share the space.", "Our own script averages the atoms' charges, and gives any maximum of the density on a bond between two like atoms of a non-metal or metalloid to those atoms.", "Electrons between the atoms, as in an electride, count as an atom's unless the density has a maximum there.", "The remaining notes are on the crystal's structure and ground state.", "r²SCAN puts the magnetic metals Cr, Fe and Co too low in energy beside many of their compounds, so one that has been made can seem unstable, most of all where that element is among its competing phases.", "r²SCAN can give a metal moments that are too large, or that the real one lacks, and can choose the wrong order."], "structure": {"cell": {"a": 3.702, "c": 7.904}, "sites": [["La", "2g", 0, 0, 0.2172], ["Co", "1c", 0.5, 0.5, 0], ["In", "1d", 0.5, 0.5, 0.5]], "relaxed_in": "r²SCAN", "starting_structure": "a guess, made by putting other elements into a structure that a learned potential had relaxed, and scaling its cell"}, "values": {"mean_charges_e": {"La": 1.14, "Co": -1.22, "In": -1.06}, "mean_basin_volumes_Å3": {"La": 24.7, "Co": 24.7, "In": 34.3}}, "ground_state": {"method": "r²SCAN", "program": "our DFT code", "energy_above_hull_meV_per_atom": 93, "magnetic_order": "ferromagnetic"}, "run_times": {"this_property": ["Our DFT code, r²SCAN single point with Bader charges (4 atoms, 1,944 k-points, spin-polarised): 98 s on 4 vCPUs (Intel Xeon)."]}}